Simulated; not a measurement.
{"formula": "Zr4NbN4", "space_group": "I4/m", "property": "optical response and colour of a metal", "method": {"name": "r²SCAN", "program": "dft", "known_error": "In our tests on 21 metals, its reflectance near 633 nm missed the measured one by 4 percentage points in the median, but by 19 to 28 in copper, TiN and AuAl₂, and in an earlier test by 38 in VN."}, "notes": ["The spectrum is that of independent particles, without local fields or spin–orbit coupling. The free electrons' damping isn't calculated, but taken as 0.1 eV. The transitions between bands are smeared by 0.1 eV, and their lifetimes, which would smooth peaks and dips, are left out.", "A reflectance is a flat surface's at normal incidence, and the colour is that of its mirror reflection in daylight. They and ε are means over polarisations. The film is free-standing and has that mean ε, and the sunlight is AM1.5G. The sphere is far smaller than the wavelength, and a value for a range is a mean over photon energy.", "The lowest plasmon is taken as the first energy at which ε₁ rises through zero with an ε₂ under 2, or under 5 if that zero is sharp. The strongest peak of energy loss can lie far higher. Over 8 eV ε₁ often grazes zero, so the plasmon can be many eV wide, and another zero could have counted. Its energy hasn't been tested against measurement."], "values": {"unscreened_plasma_energy_of_free_electrons_eV": 3.61, "least_unscreened_plasma_energy_over_polarisations_eV": 2.73, "polarisation_of_plasmon_and_onset": "across c", "lowest_plasmon_eV": 15.39, "interband_onset_eV": null, "reflectance_percent": {"450 nm": 58, "550 nm": 64, "633 nm": 64, "650 nm": 63}, "permittivity_at_633_nm": {"ε1": -4.4, "ε2": 22}, "interband_ε2": {"0.5 eV": 46, "0.75 eV": 56, "1 eV": 53, "1.25 eV": 34, "1.5 eV": 29, "2 eV": 22, "3 eV": 11, "5 eV": 4.9}, "plasmonic_quality_−ε1/ε2_at_633_nm": 0.2, "colour_CIELAB": {"L*": 84, "a*": -1, "b*": 5, "C*": 5}, "sunlight_absorbed_by_an_opaque_piece_percent": 38, "daylight_through_a_10_nm_film_percent": 23, "width_of_hyperbolic_range_eV": 0.0, "absorption_of_a_small_sphere_in_water_um2_per_um3": {"400 to 700 nm": 18, "700 to 1350 nm": 3.6}, "mean_interband_ε2_from_800_to_2500_nm": 44}, "structure": {"cell": {"a": 7.113, "c": 4.628}, "sites": [["Zr", "8h", 0.1971, 0.3977, 0], ["Nb", "2a", 0, 0, 0], ["N", "8h", 0.0987, 0.7011, 0]], "relaxed_in": "r²SCAN", "starting_structure": "a calculated one from the Alexandria database"}, "ground_state": {"method": "r²SCAN", "program": "dft", "energy_above_hull_meV_per_atom": 56, "magnetic_order": "none"}, "notes_on_the_results": {"notes": ["The free electrons' plasma energy is 3.61 eV (4.0 across c and 2.7 along c). The plasmon is given for light polarised across c, where the crystal conducts best. That polarisation's ε₁ first rises through zero at 0.49 eV, but with an ε₂ of 72 that is too damped to count as a plasmon. The lowest zero that is sharp, or has little loss, is the plasmon at 15.39 eV.", "Up to 8 eV, the mean ε₂ of the transitions between bands has a local peak of 58 at 0.8 eV. For light polarised across c, the ε₂ of the transitions between bands is already over 1 at 0.3 eV, the lowest energy that is looked at, so no onset is given. A clear window, in which it stays under 1 just above the plasmon, is looked for only where the plasmon lies under 5 eV.", "At 633 nm, by axis, ε is −15 + 23i across c and 18 + 22i along c. Depending on the polarisation, it reflects 71% across c and 51% along c, a contrast of 20 points.", "Between 0.5 and 5 eV, a small sphere of it in water absorbs with its most prominent peak at 4.12 eV, where its cross-section for each volume is 58 μm² per μm³ and ε is −1.2 + 6.0i for the polarisation that absorbs most. The sphere's plasmon needs ε₁ near −3.5 and a small ε₂.", "From 0.91 eV to 2.54 eV, ε₁ is negative for one polarisation and positive for another, and that is the widest of several such stretches. But to count as hyperbolic it has to be larger in size than ε₂ in both, and no such range is 0.05 eV wide. Within that stretch it comes nearest at 2.00 eV, where ε is −15 + 21i across c and 17 + 24i along c."]}, "run_times": {"this_property": ["r²SCAN single point with independent-particle optics (9 atoms, 500 k-points, 250-point k-mesh for the optics, 105 bands, k·p interpolation between the k-points): 95 s on 4 vCPUs (Intel Xeon)."]}}